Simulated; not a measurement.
{"formula": "ZrPtGa", "space_group": "P-62c", "property": "optical response and colour of a metal", "method": {"name": "r²SCAN", "program": "dft", "known_error": "In our tests on 21 metals, its reflectance near 633 nm missed the measured one by 4 percentage points in the median, but by 19 to 28 in copper, TiN and AuAl₂, and in an earlier test by 38 in VN."}, "notes": ["The spectrum is that of independent particles, without local fields or spin–orbit coupling. The free electrons' damping isn't calculated, but taken as 0.1 eV. The transitions between bands are smeared by 0.1 eV, and their lifetimes, which would smooth peaks and dips, are left out.", "A reflectance is a flat surface's at normal incidence, and the colour is that of its mirror reflection in daylight. They and ε are means over polarisations. The film is free-standing and has that mean ε, and the sunlight is AM1.5G. The sphere is far smaller than the wavelength, and a value for a range is a mean over photon energy.", "The lowest plasmon is taken as the first energy at which ε₁ rises through zero with an ε₂ under 2, or under 5 if that zero is sharp. The strongest peak of energy loss can lie far higher. Over 8 eV ε₁ often grazes zero, so the plasmon can be many eV wide, and another zero could have counted. Its energy hasn't been tested against measurement."], "structure": {"cell": {"a": 7.156, "c": 7.122}, "sites": [["Zr", "6h", 0.0219, 0.4087, 0.25], ["Pt", "2b", 0, 0, 0.25], ["Pt", "4f", "1/3", "2/3", 0.5316], ["Ga", "6g", 0.7332, 0, 0]], "relaxed_in": "r²SCAN", "starting_structure": "a calculated one from the Materials Project"}, "values": {"unscreened_plasma_energy_of_free_electrons_eV": 1.8, "least_unscreened_plasma_energy_over_polarisations_eV": 1.06, "polarisation_of_plasmon_and_onset": "along c", "lowest_plasmon_eV": 15.56, "interband_onset_eV": null, "reflectance_percent": {"450 nm": 49, "550 nm": 57, "633 nm": 54, "650 nm": 54}, "permittivity_at_633_nm": {"ε1": 13, "ε2": 27}, "interband_ε2": {"0.5 eV": 25, "0.75 eV": 17, "1 eV": 22, "1.25 eV": 29, "1.5 eV": 26, "2 eV": 27, "3 eV": 17, "5 eV": 12}, "colour_CIELAB": {"L*": 80, "a*": -5, "b*": 6, "C*": 7}, "sunlight_absorbed_by_an_opaque_piece_percent": 46, "daylight_through_a_10_nm_film_percent": 15, "width_of_hyperbolic_range_eV": 0.0, "absorption_of_a_small_sphere_in_water_um2_per_um3": {"400 to 700 nm": 11, "700 to 1350 nm": 3.2}, "mean_interband_ε2_from_800_to_2500_nm": 24}, "ground_state": {"method": "r²SCAN", "program": "dft", "energy_above_hull_meV_per_atom": 0, "magnetic_order": "none"}, "notes_on_the_results": {"notes": ["The free electrons' plasma energy is 1.80 eV (1.1 across c and 2.7 along c). The plasmon is given for light polarised along c, where the crystal conducts best. That polarisation's ε₁ first rises through zero at 0.71 eV, but with an ε₂ of 18 that is too damped to count as a plasmon. The lowest zero that is sharp, or has little loss, is the plasmon at 15.56 eV.", "Up to 8 eV, the mean ε₂ of the transitions between bands has a local peak of 29 at 2.2 eV. For light polarised along c, the ε₂ of the transitions between bands is already over 1 at 0.3 eV, the lowest energy that is looked at, so no onset is given. A clear window, in which it stays under 1 just above the plasmon, is looked for only where the plasmon lies under 5 eV.", "At 633 nm, depending on the polarisation, it reflects 55% across c and 52% along c, a contrast of 3 points.", "The absorption of a small sphere of it in water has no strong, clear peak between 0.5 and 5 eV, but rises to 42 μm² per μm³ by 5 eV. The sphere's plasmon needs ε₁ near −3.5 and a small ε₂.", "From 4.25 eV to 4.78 eV, ε₁ is negative for one polarisation and positive for another, and that is the widest of several such stretches. But to count as hyperbolic it has to be larger in size than ε₂ in both, and no such range is 0.05 eV wide. Within that stretch it comes nearest at 4.59 eV, where ε is 1.5 + 13i across c and −1.7 + 14i along c.", "The remaining notes are on the crystal's structure and ground state.", "Spin–orbit coupling takes the ground state's density of states at the Fermi level from 0.36 to 0.27 per eV per atom."]}, "run_times": {"this_property": ["r²SCAN single point with independent-particle optics (18 atoms, 6×6×6 k-mesh, 153 empty bands): 63 min on 4 vCPUs (AMD EPYC)."]}}